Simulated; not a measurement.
{"formula": "HfPd3", "space_group": "P6_3/mmc", "property": "relaxed structure and ground state", "method": {"name": "PBE+D3", "program": "dft", "in_general": "The crystal is relaxed with density functional theory in a plane-wave PAW code, using PBE+D3, with spin. That is PBE, a GGA functional, with the D3(BJ) correction for dispersion forces. DFT starts from a learned potential's guess (PET-MAD or PET-OMat) where that lies near the starting structure, and from the starting structure too where the guess goes far. A few collinear magnetic orders are tried wherever a moment survives, and the relaxation keeps the starting symmetry unless such an order lowers it. All this is at 0 K, for perfectly ordered crystals, without zero-point energy, spin–orbit coupling or a Hubbard U."}, "values": {"volume_Å3_per_atom": 15.62, "density_g_per_cm3": 13.23, "formation_energy_eV_per_atom": -0.884, "band_gap_eV": 0.0, "magnetic_order": "none"}, "structure": {"cell": {"a": 5.603, "c": 9.192}, "sites": [["Hf", "2a", 0, 0, 0], ["Hf", "2c", "1/3", "2/3", 0.25], ["Pd", "6g", 0.5, 0, 0], ["Pd", "6h", 0.831, 0.662, 0.25]], "relaxed_in": "PBE+D3", "starting_structure": "a measured one from the Crystallography Open Database", "before_relaxation": {"space_group": "P6_3/mmc", "cell": {"a": 5.595, "c": 9.192}, "sites": [["Hf", "2a", 0, 0, 0], ["Hf", "2c", "1/3", "2/3", 0.25], ["Pd", "6g", 0.5, 0, 0], ["Pd", "6h", 0.833, 0.666, 0.25]]}}, "measured": ["Measured at an unlisted temperature: a = 5.595 Å and c = 9.192 Å (Transactions of the Metallurgical Society of AIME 215, 976, 1959; COD 1523506). The relaxed volume is 0.3% larger. In the measured cell, the relaxed fractional coordinates put every atom within 0.02 Å of its measured place."], "notes_on_the_results": {"notes": ["Relaxed HfPd₃: space group P6_3/mmc, 16 atoms in the primitive cell, 15.62 Å³ per atom, 13.23 g/cm³", "Neighbours: Hf1 has 12 Pd (6 at 2.80 and 6 at 2.82 Å) [cuboctahedron]. Hf2 has 12 Pd (6 at 2.80 and 6 at 2.81 Å) [anticuboctahedron]. Pd1 has 8 Pd at 2.80 Å and 4 Hf (2 at 2.80 and 2 at 2.81 Å) [cuboctahedron]. Pd2 has 8 Pd (2 at 2.76, 4 at 2.80 and 2 at 2.84 Å) and 4 Hf (2 at 2.80 and 2 at 2.82 Å) [anticuboctahedron]. The shortest Hf–Hf distance is 3.97 Å.", "Formation energy: −0.884 eV per atom, from hcp Hf (space group P6_3/mmc) and fcc Pd (space group Fm-3m).", "Magnetism: no moments. No lower state came from starting with parallel spins.", "Band gap (PBE+D3): none, so it is a metal. Its electrons could fill whole bands, but these overlap the next by at least 1.05 eV. The density of states at the Fermi level, averaged over about 0.1 eV, is 0.16 per eV per atom."]}, "run_times": {"this_calculation": ["PBE+D3 single point, 5 runs (16 atoms): from 14 s (196 k-points, light settings) to 32 s (196 k-points, spin-polarised, light settings) on 4 vCPUs (Intel Xeon), summing to 1.9 min.", "PBE+D3 relaxation (16 atoms, 196 k-points, 5 steps): 33 s on 4 vCPUs (Intel Xeon).", "PBE+D3 single point with band energies (16 atoms, 245 k-points, bands at 90 k-points): 15 s on 16 vCPUs (AMD EPYC).", "s-dftd3, D3 dispersion energies at several volumes (16 atoms): 2 s on 4 vCPUs (AMD EPYC).", "Together these used 14 vCPU-minutes."]}}